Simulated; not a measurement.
{"formula": "Mg2FePt9", "space_group": "P4/mmm", "property": "magnetic moments under pressure", "method": {"name": "r²SCAN, from cells of slightly less and more volume with the shape and atoms relaxed, at 0 K", "program": "dft", "known_error": "In our tests of r²SCAN on three strongly magnetic metals, the net moment's fall with pressure was within 12% of the measured one in two of them, but three times too small in YFe₂, and in 29 crystals whose d ln m/d ln V was 1 or more, another meta-GGA found no magnetic order in half, and typically differed by a factor of two in the rest."}, "notes": ["The values leave out spin–orbit coupling.", "The remaining notes are on the crystal's structure and ground state.", "r²SCAN puts the magnetic metals Cr, Fe and Co too low in energy beside many of their compounds, so one that has been made can seem unstable, most of all where that element is among its competing phases.", "r²SCAN can give a metal moments that are too large, or that the real one lacks, and can choose the wrong order."], "values": {"log_moment_slope_with_log_volume": 0.67, "hydrostatic_bulk_modulus_GPa": 218}, "structure": {"cell": {"a": 3.916, "c": 11.725}, "sites": [["Mg", "2g", 0, 0, 0.3327], ["Fe", "1a", 0, 0, 0], ["Pt", "1c", 0.5, 0.5, 0], ["Pt", "2e", 0, 0.5, 0.5], ["Pt", "2h", 0.5, 0.5, 0.3318], ["Pt", "4i", 0, 0.5, 0.162]], "relaxed_in": "r²SCAN", "starting_structure": "a calculated one from the Alexandria database"}, "ground_state": {"method": "r²SCAN", "program": "dft", "energy_above_hull_meV_per_atom": 1, "magnetic_order": "antiferromagnetic"}, "notes_on_the_results": {"notes": ["With 2% less and more volume (steps of 0.02 in ln V), and the shape and atoms relaxed, in the same magnetic order, the pressure changes by +4.59 and −4.13 GPa, which is a bulk modulus of 218 GPa. Each 1% of volume changes a by 0.34% and c by 0.32%.", "The integral of the spin density's size, which is 0.44 μB per atom, changes by −1.31% when squeezed and by +1.36% when stretched, so d ln m/d ln V is 0.67."]}, "run_times": {"this_property": ["r²SCAN relaxation in a fixed cell, 5 runs (24 atoms, 324 k-points, spin-polarised): from 45 s (1 step) to 69 s (3 steps) on 16 vCPUs (AMD EPYC), summing to 4.7 min."]}}